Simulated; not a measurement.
{"formula": "Y4Ga3Sn", "space_group": "Pmm2", "property": "relaxed structure and formation energy", "method": {"name": "r²SCAN", "program": "dft", "known_error": "On alloys and other crystals with few anions or none in our tests, it missed measured formation enthalpies by 0.05 eV per atom and volumes by 1.5% on average. Its competing phases and elements may have used any of our builds. Put on one zero, their energies agreed within 0.13 meV per atom in nine of ten, but about one magnetic run in fifty ended in another state."}, "notes": ["A learned potential took the relaxation's first steps, and DFT finished it. No distortion of lower symmetry was looked for, except any that an order of spins or orbitals brings, so the crystal may be unstable against one.", "The values with spin–orbit coupling rest on a further run, with no atom moved and the spins started along c. All the others leave it out.", "The hull is built from a list of measured and predicted phases of these elements, in the same method. Most of those were relaxed by a learned potential and then loosely by DFT, which in a few left the potential's cell as it was.", "In our tests the cohesive energies of 22 transition metals missed by 0.4 eV per atom on average, and a compound carries its elements' errors in proportion.", "The states at the Fermi level are averaged over about 0.1 eV.", "A label such as Y1 counts that element's sites, in the structure's order.", "The formation energy is relative to hcp Y (ferromagnetic in r²SCAN, unlike the real metal; the moments lower that metal by about 40 meV per Y atom), α-Ga and grey Sn.", "Our list of phases has no other structure of this formula, so none was compared.", "r²SCAN puts grey tin, the reference for Sn, about 0.1 eV per atom too far below white tin, the metal (against the real difference in Mehl et al., arXiv:2010.07168). So a metal's formation energy can be about 0.1 eV too high for each Sn atom, as our fit to measured intermetallics also finds, with a wide scatter. That changes its energy above the hull only where elemental Sn is a competing phase."], "caution": "Some of these results are doubtful; see the notes after them.", "values": {"formation_energy_eV_per_atom": -0.791, "energy_above_hull_meV_per_atom": 10, "cohesive_energy_eV_per_atom": 4.32, "band_gap_eV": 0.0, "states_at_fermi_level_per_eV_per_atom": 0.55, "unenhanced_sommerfeld_coefficient_mJ_per_K2_per_mol_of_atoms": 1.29, "density_g_per_cm3": 5.72, "volume_Å3_per_atom": 24.82, "magnetic_order": "ferromagnetic", "kind_of_order_is_decided_in_this_method": false, "net_moment_μB_per_formula_unit": 1.11, "formation_energy_with_spin_orbit_eV_per_atom": -0.792, "band_gap_with_spin_orbit_eV": 0.0, "states_at_fermi_level_with_spin_orbit_per_eV_per_atom": 0.56, "dimensions_of_bonding": 3, "is_polar": true, "nearest_neighbours_Å": {"Ga–Ga": 2.62, "Ga–Sn": 2.74, "Y–Ga": 3.03}, "neighbours": {"Y1": "3 Ga (1 at 3.09 and 2 at 3.37 Å), 4 Sn at 3.10 Å and 6 Y (2 at 3.80 and 4 at 3.88 Å)", "Y2": "7 Ga (1 at 3.03, 4 at 3.09 and 2 at 3.18 Å) and 6 Y (2 at 3.59 and 4 at 3.85 Å)", "Y3": "5 Ga at 3.08 Å, 2 Sn at 3.28 Å and 6 Y (2 at 3.80 and 4 at 3.85 Å)", "Y4": "6 Ga (4 at 3.08 and 2 at 3.15 Å), 1 Sn at 3.20 Å and 6 Y (2 at 3.59 and 4 at 3.88 Å)", "Ga1 and Ga3": "2 Ga at 2.62 Å (103° apart) and 7 Y at 3.08 to 3.18 Å", "Ga2": "2 Sn at 2.74 Å (97° apart) and 7 Y (1 at 3.03, 4 at 3.08 and 2 at 3.37 Å)", "Sn": "2 Ga at 2.74 Å (97° apart) and 7 Y (4 at 3.10, 1 at 3.20 and 2 at 3.28 Å)"}, "lowest_mixture_of_other_formulas": [{"formula": "YGa", "space_group": "Cmcm", "share_of_atoms": 0.583, "formation_energy_eV_per_atom": -0.764, "structure_is_from": "the Materials Project"}, {"formula": "Y4Sn3", "space_group": "I-43d", "share_of_atoms": 0.292, "formation_energy_eV_per_atom": -0.887, "structure_is_by_analogy": true}, {"formula": "YGa2", "space_group": "P6/mmm", "share_of_atoms": 0.125, "formation_energy_eV_per_atom": -0.773, "structure_is_from": "the Materials Project"}], "energy_above_that_mixture_meV_per_atom": 10}, "structure": {"cell": {"a": 4.114, "b": 4.394, "c": 10.985}, "sites": [["Y", "1a", 0, 0, 0], ["Y", "1b", 0, 0.5, 0.4908], ["Y", "1c", 0.5, 0, 0.7091], ["Y", "1d", 0.5, 0.5, 0.2228], ["Ga", "1a", 0, 0, 0.281], ["Ga", "1b", 0, 0.5, 0.767], ["Ga", "1c", 0.5, 0, 0.4288], ["Sn", "1d", 0.5, 0.5, 0.9313]], "relaxed_in": "r²SCAN", "before_relaxation": {"source": "a calculated one from the Alexandria database", "space_group": "Pmm2", "cell": {"a": 4.119, "b": 4.418, "c": 11.02}, "sites": [["Y", "1a", 0, 0, 0], ["Y", "1b", 0, 0.5, 0.4921], ["Y", "1c", 0.5, 0, 0.7109], ["Y", "1d", 0.5, 0.5, 0.2233], ["Ga", "1a", 0, 0, 0.2793], ["Ga", "1b", 0, 0.5, 0.766], ["Ga", "1c", 0.5, 0, 0.4317], ["Sn", "1d", 0.5, 0.5, 0.934]]}}, "notes_on_the_results": {"notes": ["The relaxed crystal is itself among the listed phases, one from Alexandria.", "The magnetic order is undecided, since the lowest states are too close to rank with confidence. DFT often gives a metal weak moments that the real one lacks, so this one's may not be real."]}, "run_times": {"relaxation_and_ground_state": ["The learned potential PET-MAD, first guess at the structure, which DFT may not use (8 atoms): 18 s on 4 vCPUs (AMD EPYC).", "r²SCAN single point, 12 runs (8 atoms): from 13 s (60 k-points, spin-polarised) to 61 s (168 k-points, spin-polarised, light settings) on 4 vCPUs (AMD EPYC), summing to 4.8 min.", "r²SCAN single point, 2 runs (8 atoms, 432 k-points, spin-polarised): 30 to 34 s each on 16 vCPUs (AMD EPYC).", "r²SCAN relaxation, 3 runs (8 atoms): from 13 s (196 k-points, 5 steps) to 41 s (432 k-points, spin-polarised, 4 steps) on 16 vCPUs (AMD EPYC), summing to 85 s.", "r²SCAN single point with band energies (8 atoms, 432 k-points, bands at 219 k-points, spin-polarised): 39 s on 16 vCPUs (AMD EPYC).", "r²SCAN single point with density of states (8 atoms, 147 k-points, 1,176-point k-mesh for the density of states, spin-polarised): 18 s on 16 vCPUs (AMD EPYC).", "r²SCAN+SOC single point with density of states (8 atoms, 147 k-points, 1,176-point k-mesh for the density of states): 49 s on 16 vCPUs (AMD EPYC).", "Together these used 89 vCPU-minutes."]}}